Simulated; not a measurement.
{"step": "Ta(NH2)I* + H* → Ta(NH2)* + HI*", "face": "ε-TaN(10-11)", "about": "Part of a network of reactions for the thermal atomic layer deposition of TaN on itself. The slab was cut from the crystal at rev-vdW-DF2's lattice (a = 5.210, c = 2.913 Å), and is 9.2 Å thick, with its lowest 58% of atoms held and N outermost. In rev-vdW-DF2 it had the lowest surface energy of 12 endings with the film's own formula, of 4 low-index faces that aren't polar, each in its smallest cell. In rev-vdW-DF2's tests of this slab with Cl, CO and an adatom, a finer k-mesh than the energies' moved an energy of adsorption by up to 0.02 eV (0.7%), a wider cell (where the site was the same) by 0.006 eV (0.3%), and more held layers by 0.03 eV (1.1%), where the percentages are of those energies' mean size. Vibrations are taken on a rigid slab, so by the reduced mass the stretch of a bond to one of its N, other than H's, can be a quarter or more too low. The film is taken to be this form of the crystal, though it may grow in another, or be amorphous.", "method": "Plane-wave PAW DFT in our DFT code. rev-vdW-DF2 made the structures and vibrations, from starts that learned potentials proposed, and r²SCAN+rVV10, optB88-vdW and RPBE are single points on those structures. optB88-vdW is close kin to rev-vdW-DF2, so their agreement shows little, and RPBE has no dispersion, so it binds large fragments too weakly. A star marks what is adsorbed. Each fragment is alone in its cell on a clean face, where a film that grows is crowded and rough. Energies are electronic, with no zero-point energy unless they say so. The slab is Ta48N48, with its lowest 56 atoms held, in a cell of 1.12 nm² by 25 Å, with a dipole correction. Its k-mesh is 2×2 shifted for structures and 3×3 shifted for energies, which are extrapolated from a Gaussian smearing of 0.2 eV. Each energy had a search for lower electronic states. rev-vdW-DF2's also tested for a magnet, and the other methods have spin only where it found one. Wavenumbers are with the slab held still, so by the reduced mass the stretch of a bond to one of its atoms is too low, by up to about half where that atom is much the lighter. Reactants and products are each at their lowest found, and apart, from runs that aren't among those timed here. Atoms count as bonded within 1.22 times the sum of their covalent radii plus 0.1 Å, and hollows of different stacking aren't told apart.", "search": "The learned potential PET-MAD began 36 scans and 80 guesses with the bonds half made, and refined the lowest. DFT tried 1 of the lowest paths, and a lower one may exist. Moves between sites and conformers are taken to be faster than the step. One calculator jumped between all these structures, which is the likely cause of any warning on its trajectory's energy.", "known_errors": ["Against 15 barriers of small molecules on Ru, Rh, Ir and NiAl, derived from measurements (three are those of functionals that match molecular beams, one of them RPBE), the mean absolute error was 0.41 eV (46% of the mean size) in rev-vdW-DF2, 0.50 (55%) in r²SCAN+rVV10, 0.35 (39%) in optB88-vdW and 0.16 (18%) in RPBE. On average rev-vdW-DF2 put the 7 from the gas 0.56 eV (77%) too low, the 5 splittings on the surface 0.29 eV (31%) too low and the 3 recombinations 0.28 eV (22%) too high. In rev-vdW-DF2, 29 differences between them of over 0.2 eV (0.87 on average) were 58% off, and 86% had the right sign. So rev-vdW-DF2 missed our pass mark (0.2 eV and 25%, with differences under 50% off and 85% right in sign). RPBE met it. Trends between faces are barely tested. No measured case had a halogen, a precursor or a large ligand, or was on Mo or a silicide.", "In all 26 whole reactions that were checked against tabulated enthalpies (of metal halides, carbonyls and RuO₄), all four methods put the way from the gaseous precursor to the film too far uphill, by a mean 1.6 to 1.9 eV a molecule (47% to 57% of the mean size). Their spread doesn't show this error, and how it's shared among the steps is unknown.", "A random 162 steps were searched again on PET-MAD alone, about three times as hard and from another seed. In rev-vdW-DF2 its top was over 0.1 eV lower (about 14% of a typical barrier) in 24, and that much higher in 11. Only 10 of the lower ones were converged saddles that lead to the products, and those were at most 0.5 eV lower.", "As a test of the program alone, VASP made r²SCAN+rVV10 single points on the same structures for 1099 steps of smaller fragments without spin. Its barriers differed from our DFT code's by a mean 0.004 eV (0.6% of their mean size), and by at most 0.03."], "outcome": "On the lowest proposed path DFT couldn't converge this step's saddle, so the barrier is only an estimate, which may be too high or too low. The top is no stationary point: DFT relaxed it with its reacting coordinates held where PET-MAD's path was highest, and with springs on any other bond within the adsorbate that was about to part. ", "reaction_energy_eV": {"rev-vdW-DF2": 2.52, "r²SCAN+rVV10": 2.73, "optB88-vdW": 2.56, "RPBE": 2.73, "range": "0.21 eV, 8% of their mean size (0.21 eV without RPBE)", "signs": "agree"}, "in_rev-vdW-DF2": {"apart": {"Ta(NH2)I*": "Ta to 2 N and 4 Ta; N to 1 Ta", "H*": "H to 2 Ta", "Ta(NH2)*": "Ta to 2 N and 4 Ta; N to 1 Ta", "HI*": "I to 2 Ta"}, "at_the_top": {"bonds_to_the_slab_Å": {"Ta1–N(s)": [1.97, 2.02], "Ta1–Ta(s)": [2.84, 2.85, 2.97, 3.39], "I2–Ta(s)": [2.86], "N3–Ta(s)": [2.31], "H6–N(s)": [1.18]}, "own_bonds_Å": {"Ta1–N3": 2.1, "N3–H4": 1.03, "N3–H5": 1.02, "I2–H6": 1.83}, "bader_charge_e": 0.63, "bader_charges_e": {"Ta1": 1.33, "I2": -0.47, "N3": -1.33, "H4": 0.38, "H5": 0.38, "H6": 0.34}, "work_function_eV": {"clean": 4.28, "with_it": 3.9}, "d_band_centre_of_the_bonded_atoms_when_clean_eV": 0.92, "largest_move_of_a_slab_atom_Å": 0.21, "wavenumbers_cm-1": "41i 52 69 115 132 152 181 270 498 550 623 680 704 980 1427 1478 3336 3437", "structure_Å": "Ta1 0.00 0.00 0.95; I2 -3.14 3.49 2.27; N3 1.92 0.26 1.76; H4 2.28 1.16 2.09; H5 2.44 -0.49 2.23; H6 -1.75 3.89 1.14; Ta(s) -1.74 0.29 -1.28; Ta(s) 0.21 2.87 -0.85; Ta(s) 0.27 -2.36 -0.84; N(s) 0.35 0.83 -0.86; Ta(s) 2.46 0.18 -0.48; N(s) -1.30 -1.27 0.18; Ta(s) -2.99 2.88 -0.52; N(s) -1.24 3.94 0.08"}}, "notes": ["In rev-vdW-DF2, r²SCAN+rVV10, optB88-vdW, RPBE the top lies below the reactants or the products, so the barrier is only the rise to the higher of those."], "run_times": ["a search for a fragment's poses with the learned potential PET-MAD (101 atoms): 611 s on 16 vCPUs (AMD EPYC).", "a search for a step's saddles with the learned potential PET-MAD (102 atoms): 2,192 s on 16 vCPUs (AMD EPYC).", "rev-vdW-DF2 search for a saddle and its ends in our DFT code, with the learned potential PET-MAD choosing the steps (102 atoms): 2,020 s on 16 vCPUs (Intel Xeon).", "rev-vdW-DF2 relaxation of a slab in our DFT code (96 atoms): 72 s on 16 vCPUs (AMD EPYC).", "rev-vdW-DF2 single point on a slab in our DFT code, with a search for lower electronic states, 3 runs (96 to 102 atoms): 51 to 1,109 s each on 16 vCPUs (Intel Xeon).", "r²SCAN+rVV10 single point on a slab in our DFT code, with a search for lower electronic states, 2 runs (96 to 102 atoms): 213 to 514 s each on 16 vCPUs (AMD EPYC, Intel Xeon).", "optB88-vdW single point on a slab in our DFT code, with a search for lower electronic states, 2 runs (96 to 102 atoms): 78 to 110 s each on 16 vCPUs (AMD EPYC).", "RPBE single point on a slab in our DFT code, with a search for lower electronic states, 2 runs (96 to 102 atoms): 76 to 153 s each on 16 vCPUs (Intel Xeon).", "rev-vdW-DF2 force constants of an adsorbate by finite differences in our DFT code (102 atoms): 909 s on 16 vCPUs (AMD EPYC)."]}